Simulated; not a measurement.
{"formula": "GaSi3C3N", "space_group": "Pm", "property": "surface energy and band edges", "of": {"face": "(1 0 0)", "terminations": ["GaSi, with CN at 0.68 Å beneath it as cut", "C, with C at 0.16 Å and 2 Si at 0.68 Å beneath it as cut"]}, "method": {"name": "r²SCAN on a slab", "program": "dft"}, "notes": ["The cut breaks 6.0 Ga–C (2.01 Å) and 6.0 Si–C (1.90 Å) bonds per nm², for the two new faces together.", "The slab's two sides differ, so its energy and stress are their means, and any pair of numbers is in the order of the terminations.", "The slab is bare and stoichiometric. A learned potential (PET-OMat) chose its cut.", "The remaining notes are on the crystal's structure and ground state.", "The gap in r²SCAN is typically 20 to 30% too narrow, by our tests."], "caution": "Some of these results are doubtful; see the notes after them.", "values": {"mean_surface_energy_J_per_m2": null, "ionisation_energy_eV": null, "electron_affinity_eV": null}, "structure": {"cell": {"a": 5.072, "b": 3.092, "c": 5.364, "beta": 90.24}, "sites": [["Ga", "1a", 0, 0, 0], ["Si", "1a", 0.4933, 0, 0.6675], ["Si", "1b", 0.5005, 0.5, 0.1738], ["Si", "1b", 0.9893, 0.5, 0.5014], ["C", "1a", 0.3956, 0, 0.0061], ["C", "1a", 0.8629, 0, 0.652], ["C", "1b", 0.3637, 0.5, 0.5009], ["N", "1b", 0.8582, 0.5, 0.1903]], "relaxed_in": "r²SCAN", "starting_structure": "a calculated one from the Alexandria database", "slab": {"atoms": 32, "thickness_A": 20.3, "surface_cell": {"a": 3.09, "b": 5.36, "gamma": 90.0}}}, "ground_state": {"method": "r²SCAN", "program": "dft", "energy_above_hull_meV_per_atom": 43, "magnetic_order": "none"}, "notes_on_the_results": {"notes": ["As cut, the slab has an electric field inside, from a polar cut or from charge that passes between its sides, and it wasn't relaxed. Another termination of this face needn't have one. Such a field tilts a slab's levels, and makes its energy depend on its thickness. So its figures are unreliable, and none is given as a value."], "on_the_method": {"known_error": "None applies, since it gives no value."}}, "run_times": {"this_property": ["The learned potential PET-OMat, first guess at the structure, which DFT may not use (8 atoms): 9 s on 4 vCPUs (AMD EPYC).", "The learned potential PET-OMat, screening and relaxations of candidate slabs, 6 runs (at most 128 atoms): from 41 s (1 face) to 7.3 min (13 faces) on 16 vCPUs, summing to 13 min.", "r²SCAN single point, 10 runs: from 7 s (8 atoms, 147 k-points) to 95 s (32 atoms, 28 k-points, cell with vacuum) on 4 vCPUs (Intel Xeon), summing to 5.8 min.", "r²SCAN single point, 19 runs: from 15 s (24 atoms, 144 k-points, cell with vacuum) to 2.5 min (80 atoms, 72 k-points, cell with vacuum) on 16 vCPUs, summing to 17 min.", "r²SCAN relaxation in a fixed cell, 3 runs (cell with vacuum): from 15 s (24 atoms, 18 k-points, 8 steps) to 60 s (40 atoms, 60 k-points, 6 steps) on 16 vCPUs (Intel Xeon), summing to 1.7 min.", "HSE06 single point with band energies (8 atoms, 72 k-points, bands at 4 k-points): 7 s on 16 vCPUs (AMD EPYC).", "r²SCAN single point with band energies, 2 runs (8 atoms, bands at 1 k-point): 14 s (72 k-points) and 15 s (105 k-points) on 4 vCPUs (Intel Xeon).", "HSE06 single point (24 atoms, 21 k-points, cell with vacuum): 58 s on 16 vCPUs (Intel Xeon).", "Together these used 9.1 vCPU-hours.", "These runs were for 7 cuts of its faces together."]}}